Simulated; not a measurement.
{"formula": "Ba2PtAuZn6", "space_group": "Fm-3m", "property": "orbital make-up of the electronic states", "method": {"name": "r²SCAN, with Löwdin's projections of the states", "program": "our DFT code", "known_error": "In our tests on 61 crystals, our DFT code and VASP agreed within 0.05 eV on a centre and 1 point on a share nine times in ten, but another choice of orbitals often changes a share by 10 to 60% of itself, and typically moves a centre by 0.1 eV, or by 0.3 for an early metal's d and 0.7 for a metal's p."}, "notes": ["Our DFT code projects the states on free atoms' orbitals, made orthogonal by Löwdin's method, and our own script averages over energy, so counts and shares are approximate.", "A shell's centre is the mean energy of the middle 80% of its filled states, over all its element's atoms, and its marks are the means around their 10% and 90% points. Its count includes its share of the bonds, so a formally empty shell has one too.", "In our tests against measurement (in arXiv:1505.05245 and arXiv:2007.11150), r²SCAN put the d states of Zn and Cd 1.6 to 3.2 eV too high.", "Energies are from the Fermi level, and states are counted down to −12 eV, or −17 for Ba 5p and Zn 3d. A shell may have gaps between its marks, so its centre is a mean and needn't be a level. Weight in a distant band can pull a mark far out, and the centre too.", "Densities of states are of both spins, and are converged to about 5%, except beside narrow peaks and in dips. Those at the Fermi level are averaged over about 0.1 eV, so beside a steep edge they take in its tail.", "The rest of the states lies in shells that aren't named, such as most elements' outer s, or in no orbital, as between the atoms. Most metals' empty p shells aren't projected on, so their neighbours' counts and shares take in part of that weight.", "The empty d shell of Ba is projected on for the shares, and not for the counts.", "The d shell of Ba is wide enough to take in part of the neighbours' states, so its weight at the Fermi level can be too high.", "These states are calculated without spin–orbit coupling, which would split Au 5d, Ba 5p and Pt 5d."], "caution": "The crystal's structure or ground state is in some doubt; see the notes after the results.", "structure": {"cell": {"a": 9.839}, "sites": [["Ba", "8c", 0.25, 0.25, 0.25], ["Pt", "4a", 0, 0, 0], ["Au", "4b", 0.5, 0.5, 0.5], ["Zn", "24e", 0.2472, 0, 0]], "relaxed_in": "r²SCAN", "starting_structure": "a calculated one from the Alexandria database"}, "values": {"filled_shells": {"Ba 5p": {"electrons_per_atom": 6.0, "centre_eV": -14.42, "lower_mark_eV": -14.5, "upper_mark_eV": -14.3}, "Pt 5d": {"electrons_per_atom": 9.4, "centre_eV": -3.93, "lower_mark_eV": -5.9, "upper_mark_eV": -3.1}, "Au 5d": {"electrons_per_atom": 9.7, "centre_eV": -5.59, "lower_mark_eV": -7.6, "upper_mark_eV": -4.8}, "Zn 3d": {"electrons_per_atom": 10.0, "centre_eV": -7.58, "lower_mark_eV": -8.0, "upper_mark_eV": -7.1}}, "states_at_the_fermi_level_per_eV_per_atom": 0.54, "mean_states_per_eV_per_atom_in_ranges_from_the_fermi_level": {"−1.5 to 0 eV": 0.31, "−0.3 to 0 eV": 0.38, "0 to 0.3 eV": 0.63, "0 to 1.5 eV": 0.47}, "shares_at_the_fermi_level_percent": {"Ba 5d": 66, "Pt 5d": 5, "Au 5d": 1, "Zn 3d": 1, "the rest": 27}, "states_at_the_fermi_level_per_eV_per_atom_of_its_element": {"Ba 5d": 1.78, "Pt 5d": 0.26, "Au 5d": 0.078, "Zn 3d": 0.008}}, "ground_state": {"method": "r²SCAN", "program": "our DFT code", "energy_above_hull_meV_per_atom": 94, "magnetic_order": "ferromagnetic", "kind_of_order_is_decided_in_this_method": false}, "notes_on_the_results": {"notes": ["Within 1.5 eV of the Fermi level the density of states, per eV and atom and averaged over about 0.1 eV, is highest (0.65) at +0.15 eV. It stays above half of that from −0.23 to +0.47 eV. Within 1.5 eV of the Fermi level it is lowest (0.22) at −0.45 eV.", "The remaining notes are on the crystal's structure and ground state.", "The magnetic order is undecided, since the lowest states are too close to rank with confidence. DFT often gives a metal weak moments that the real one lacks, so this one's may not be real."]}, "run_times": {"this_property": ["Our DFT code, r²SCAN single point with density of states, 4 runs (10 atoms, 12×12×12 k-mesh for the density of states, spin-polarised): from 20 s to 33 s (both of those: 6×6×6 k-mesh) on 16 vCPUs, summing to 1.9 min.", "Of these, the runs added for the analysis of the shells (methods run: r²SCAN) used 14 vCPU-minutes.", "Of these, the runs added for the analysis of the Fermi level (methods run: r²SCAN) used 17 vCPU-minutes.", "A calculation may also rest on runs that weren't added for it."]}}